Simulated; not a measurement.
{"formula": "SrRu2Al9", "space_group": "P6/mmm", "property": "optical response and colour of a metal", "method": {"name": "r²SCAN", "program": "dft", "known_error": "In our tests on 21 metals, its reflectance near 633 nm missed the measured one by 4 percentage points in the median, but by 19 to 28 in copper, TiN and AuAl₂, and in an earlier test by 38 in VN."}, "notes": ["The spectrum is that of independent particles, without local fields or spin–orbit coupling. The free electrons' damping isn't calculated, but taken as 0.1 eV. The transitions between bands are smeared by 0.1 eV, and their lifetimes, which would smooth peaks and dips, are left out.", "A reflectance is a flat surface's at normal incidence, and the colour is that of its mirror reflection in daylight. They and ε are means over polarisations. The film is free-standing and has that mean ε, and the sunlight is AM1.5G. The sphere is far smaller than the wavelength, and a value for a range is a mean over photon energy. The dip is the lowest clear local minimum from 390 to 750 nm, and its place is only rough.", "The lowest plasmon is taken as the first energy at which ε₁ rises through zero with an ε₂ under 2, or under 5 if that zero is sharp. The strongest peak of energy loss can lie far higher. Over 8 eV ε₁ often grazes zero, so the plasmon can be many eV wide, and another zero could have counted. Its energy hasn't been tested against measurement."], "values": {"unscreened_plasma_energy_of_free_electrons_eV": 3.77, "least_unscreened_plasma_energy_over_polarisations_eV": 3.36, "polarisation_of_plasmon_and_onset": "along c", "lowest_plasmon_eV": 15.43, "interband_onset_eV": null, "reflectance_percent": {"450 nm": 56, "550 nm": 52, "633 nm": 46, "650 nm": 44}, "permittivity_at_633_nm": {"ε1": 15, "ε2": 18}, "dip_in_reflectance": {"wavelength_nm": 730, "reflectance_percent": 38}, "interband_ε2": {"0.5 eV": 33, "0.75 eV": 19, "1 eV": 23, "1.25 eV": 22, "1.5 eV": 14, "2 eV": 20, "3 eV": 18, "5 eV": 8.6}, "colour_CIELAB": {"L*": 77, "a*": -2, "b*": -5, "C*": 5}, "sunlight_absorbed_by_an_opaque_piece_percent": 48, "daylight_through_a_10_nm_film_percent": 19, "width_of_hyperbolic_range_eV": 0.0, "absorption_of_a_small_sphere_in_water_um2_per_um3": {"400 to 700 nm": 10, "700 to 1350 nm": 7.0}, "mean_interband_ε2_from_800_to_2500_nm": 22}, "structure": {"cell": {"a": 8.172, "c": 3.921}, "sites": [["Sr", "1a", 0, 0, 0], ["Ru", "2c", "1/3", "2/3", 0], ["Al", "3f", 0.5, 0, 0], ["Al", "6m", 0.2119, 0.4238, 0.5]], "relaxed_in": "r²SCAN", "starting_structure": "a calculated one from the Alexandria database"}, "ground_state": {"method": "r²SCAN", "program": "dft", "energy_above_hull_meV_per_atom": 50, "magnetic_order": "none"}, "notes_on_the_results": {"notes": ["The free electrons' plasma energy is 3.77 eV (3.4 across c and 4.5 along c). The plasmon is given for light polarised along c, where the crystal conducts best. That polarisation's ε₁ first rises through zero at 0.83 eV, but with an ε₂ of 14 that is too damped to count as a plasmon. The lowest zero that is sharp, or has little loss, is the plasmon at 15.43 eV.", "Up to 8 eV, the mean ε₂ of the transitions between bands has local peaks of 27 at 1.1 eV and 24 at 2.6 eV. For light polarised along c, the ε₂ of the transitions between bands is already over 1 at 0.3 eV, the lowest energy that is looked at, so no onset is given. A clear window, in which it stays under 1 just above the plasmon, is looked for only where the plasmon lies under 5 eV.", "At 633 nm, by axis, ε is 17 + 24i across c and 10 + 7.6i along c. Depending on the polarisation, it reflects 52% across c and 34% along c, a contrast of 18 points.", "Between 0.5 and 5 eV, a small sphere of it in water absorbs with its most prominent peak at 1.52 eV, where its cross-section for each volume is 12 μm² per μm³ and ε is −1.6 + 7.5i for the polarisation that absorbs most. By 5 eV that cross-section has risen further, to 61. The sphere's plasmon needs ε₁ near −3.5 and a small ε₂.", "From 2.56 eV to 3.32 eV, ε₁ is negative for one polarisation and positive for another, and that is the widest of several such stretches. But to count as hyperbolic it has to be larger in size than ε₂ in both, and no such range is 0.05 eV wide. Within that stretch it comes nearest at 2.86 eV, where ε is −4.6 + 19i across c and 5.8 + 23i along c."]}, "run_times": {"this_property": ["r²SCAN single point with independent-particle optics (12 atoms, 297 k-points, 117 bands, k·p interpolation between the k-points): 77 s on 4 vCPUs (AMD EPYC)."]}}